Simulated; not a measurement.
{"series": "Ag on Al's site in AlN, at each charge, as a scatterer of heat", "what_changes": "the charge", "about": "These values are gathered from the members' own records, and the series may have further members that aren't given here. A pair of members is compared in the methods that have both. The methods disagree on it if two put it in opposite orders, each by more than any stated margin, and it's otherwise too close to tell if one is within that margin. Signs are counted likewise. A percentage is null where the mean size is within the margin. Agreement between methods doesn't show that they're right.", "quantities": [{"quantity": "the thermal resistivity that 1e20 defects per cm³ add at 300 K, in m K/kW", "methods_and_checks": ["Each value is from VASP's force constants in that method, our T-matrix for one defect, and phono3py's Boltzmann equation, with our own sum over the three lowest branches. HSE06 and PBEsol take part of their force constants from r²SCAN, so the three aren't independent. Scattering by free carriers is left out, and for dopants that give them the measured added resistivity is typically four times r²SCAN's. For other impurities r²SCAN's is typically off by a factor of 1.6, either way. Both missed our pass mark of 1.5. Defects nearly always lower the conductivity, so the tally of signs says little here."], "members": [{"member": "a charge of +1", "r²SCAN": 5.58, "HSE06": 5.69, "PBEsol": 5.87}, {"member": "a charge of −2", "r²SCAN": 5.75, "HSE06": 5.72, "PBEsol": 6.26}], "agreement": {"all methods": {"on_each_member's_sign": {"agree": 2, "disagree": 0}, "on_each_pair's_order": {"agree": 1, "disagree": 0}}, "HSE06 against r²SCAN": {"on_each_member's_sign": {"agree": 2, "disagree": 0}, "on_each_pair's_order": {"agree": 1, "disagree": 0}, "mean_difference": 0.04, "mean_absolute_difference_as_percent_of_the_mean_size": 1.2, "mean_absolute_difference_in_changes_between_members_as_percent_of_their_mean_size": 82.4}, "PBEsol against r²SCAN": {"on_each_member's_sign": {"agree": 2, "disagree": 0}, "on_each_pair's_order": {"agree": 1, "disagree": 0}, "mean_difference": 0.4, "mean_absolute_difference_as_percent_of_the_mean_size": 7.1, "mean_absolute_difference_in_changes_between_members_as_percent_of_their_mean_size": 129.4}}}, {"quantity": "the fall in the conductivity, as a mean over directions, at 300 K with 1e20 defects per cm³, in per cent", "methods_and_checks": ["Each value is from VASP's force constants in that method, our T-matrix for one defect, and phono3py's Boltzmann equation, with our own sum over the three lowest branches. HSE06 and PBEsol take part of their force constants from r²SCAN, so the three aren't independent. Scattering by free carriers is left out, and for dopants that give them the measured added resistivity is typically four times r²SCAN's. For other impurities r²SCAN's is typically off by a factor of 1.6, either way. Both missed our pass mark of 1.5. Defects nearly always lower the conductivity, so the tally of signs says little here."], "members": [{"member": "a charge of +1", "r²SCAN": 65.4, "HSE06": 65.6, "PBEsol": 64.4}, {"member": "a charge of −2", "r²SCAN": 66.1, "HSE06": 65.7, "PBEsol": 65.9}], "agreement": {"margin": 1.0, "all methods": {"on_each_member's_sign": {"agree": 2, "disagree": 0}, "on_each_pair's_order": {"agree": 0, "disagree": 0, "too_close_to_tell": 1}}, "HSE06 against r²SCAN": {"on_each_member's_sign": {"agree": 2, "disagree": 0}, "on_each_pair's_order": {"agree": 0, "disagree": 0, "too_close_to_tell": 1}, "mean_difference": -0.1, "mean_absolute_difference_as_percent_of_the_mean_size": 0.5, "mean_absolute_difference_in_changes_between_members_as_percent_of_their_mean_size": null}, "PBEsol against r²SCAN": {"on_each_member's_sign": {"agree": 2, "disagree": 0}, "on_each_pair's_order": {"agree": 0, "disagree": 0, "too_close_to_tell": 1}, "mean_difference": -0.6, "mean_absolute_difference_as_percent_of_the_mean_size": 0.9, "mean_absolute_difference_in_changes_between_members_as_percent_of_their_mean_size": null}}}, {"quantity": "the guest's mean stiffness against being moved alone, as a change in per cent from that of the atom that it replaces", "methods_and_checks": ["Each value is from VASP's force constants in that method, our T-matrix for one defect, and phono3py's Boltzmann equation, with our own sum over the three lowest branches. HSE06 and PBEsol take part of their force constants from r²SCAN, so the three aren't independent. Scattering by free carriers is left out, and for dopants that give them the measured added resistivity is typically four times r²SCAN's. For other impurities r²SCAN's is typically off by a factor of 1.6, either way. Both missed our pass mark of 1.5."], "members": [{"member": "a charge of +1", "r²SCAN": -53.0, "HSE06": -54.0, "PBEsol": -50.0}, {"member": "a charge of −2", "r²SCAN": -67.0, "HSE06": -65.0, "PBEsol": -67.0}], "agreement": {"margin": 2.0, "all methods": {"on_each_member's_sign": {"agree": 2, "disagree": 0}, "on_each_pair's_order": {"agree": 1, "disagree": 0}}, "HSE06 against r²SCAN": {"on_each_member's_sign": {"agree": 2, "disagree": 0}, "on_each_pair's_order": {"agree": 1, "disagree": 0}, "mean_difference": 0.5, "mean_absolute_difference_as_percent_of_the_mean_size": 2.5, "mean_absolute_difference_in_changes_between_members_as_percent_of_their_mean_size": 21.4}, "PBEsol against r²SCAN": {"on_each_member's_sign": {"agree": 2, "disagree": 0}, "on_each_pair's_order": {"agree": 1, "disagree": 0}, "mean_difference": 1.5, "mean_absolute_difference_as_percent_of_the_mean_size": 2.5, "mean_absolute_difference_in_changes_between_members_as_percent_of_their_mean_size": 21.4}}}]}